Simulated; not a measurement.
{"formula": "La3Ag2Sn4", "space_group": "C2/m", "property": "relaxed structure and formation energy", "method": {"name": "r²SCAN", "program": "dft", "known_error": "On alloys and other crystals with few anions or none in our tests, it missed measured formation enthalpies by 0.05 eV per atom and volumes by 1.5% on average. Its competing phases and elements may have used any of our builds. Put on one zero, their energies agreed within 0.13 meV per atom in nine of ten, but about one magnetic run in fifty ended in another state."}, "notes": ["DFT took every step of the relaxation. No distortion of lower symmetry was looked for, except any that an order of spins or orbitals brings, so the crystal may be unstable against one.", "The values with spin–orbit coupling rest on a further run, with no atom moved. All the others leave it out.", "The hull is built from a list of measured and predicted phases of these elements, in the same method. Most of those were relaxed by a learned potential and then loosely by DFT, which in a few left the potential's cell as it was.", "In our tests the cohesive energies of 22 transition metals missed by 0.4 eV per atom on average, and a compound carries its elements' errors in proportion.", "The states at the Fermi level are averaged over about 0.1 eV.", "A label such as La1 counts that element's sites, in the structure's order.", "The formation energy is relative to double hcp La, fcc Ag and grey Sn.", "r²SCAN puts grey tin, the reference for Sn, about 0.1 eV per atom too far below white tin, the metal (against the real difference in Mehl et al., arXiv:2010.07168). So a metal's formation energy can be about 0.1 eV too high for each Sn atom, as our fit to measured intermetallics also finds, with a wide scatter. That changes its energy above the hull only where elemental Sn is a competing phase."], "values": {"formation_energy_eV_per_atom": -0.712, "energy_above_hull_meV_per_atom": 22, "cohesive_energy_eV_per_atom": 4.11, "band_gap_eV": 0.0, "states_at_fermi_level_per_eV_per_atom": 0.38, "unenhanced_sommerfeld_coefficient_mJ_per_K2_per_mol_of_atoms": 0.9, "density_g_per_cm3": 7.28, "volume_Å3_per_atom": 28.08, "magnetic_order": "none", "formation_energy_with_spin_orbit_eV_per_atom": -0.714, "band_gap_with_spin_orbit_eV": 0.0, "states_at_fermi_level_with_spin_orbit_per_eV_per_atom": 0.38, "dimensions_of_bonding": 3, "is_polar": false, "nearest_neighbours_Å": {"Ag–Sn": 2.69, "La–Sn": 3.37}, "neighbours": {"La1": "8 Sn (4 at 3.37, 2 at 3.47 and 2 at 3.65 Å) and 4 Ag at 3.57 Å", "La2": "8 Sn at 3.38 to 3.57 Å and 4 Ag (1 at 3.41, 1 at 3.43 and 2 at 3.52 Å)", "Ag": "3 Sn (1 at 2.69 and 2 at 2.70 Å) and 6 La at 3.41 to 3.57 Å", "Sn1": "2 Ag at 2.70 Å, 1 Sn at 2.86 Å and 6 La (1 at 3.44, 3 at 3.47 and 2 at 3.54 Å)", "Sn2": "1 Ag at 2.69 Å, 2 Sn at 2.86 Å and 6 La at 3.37 to 3.65 Å"}, "lowest_mixture_of_other_formulas": [{"formula": "La3Ag4Sn4", "space_group": "Immm", "share_of_atoms": 0.407, "formation_energy_eV_per_atom": -0.645, "structure_is_from": "the Materials Project"}, {"formula": "La2Sn3", "space_group": "P-1", "share_of_atoms": 0.37, "formation_energy_eV_per_atom": -0.837, "structure_is_from": "the Materials Project"}, {"formula": "LaAgSn", "space_group": "P6_3mc", "share_of_atoms": 0.222, "formation_energy_eV_per_atom": -0.722, "structure_is_by_analogy": true}], "energy_above_that_mixture_meV_per_atom": 22}, "structure": {"cell": {"a": 11.904, "b": 4.793, "c": 9.201, "beta": 105.66}, "sites": [["La", "2a", 0, 0, 0], ["La", "4i", 0.339, 0, 0.33], ["Ag", "4i", 0.3837, 0, 0.7116], ["Sn", "4i", 0.0662, 0, 0.3913], ["Sn", "4i", 0.2946, 0, 0.9515]], "relaxed_in": "r²SCAN", "before_relaxation": {"source": "a guess, made by putting other elements into a structure that a learned potential had relaxed, and scaling its cell", "space_group": "C2/m", "cell": {"a": 12.238, "b": 4.602, "c": 9.179, "beta": 99.8}, "sites": [["La", "2a", 0, 0, 0], ["La", "4i", 0.3388, 0, 0.3336], ["Ag", "4i", 0.3902, 0, 0.7175], ["Sn", "4i", 0.0625, 0, 0.3865], ["Sn", "4i", 0.2865, 0, 0.9398]]}}, "notes_on_the_results": {"notes": ["Another structure of this formula, one from Alexandria in space group C2/m too, lies 1 meV per atom above the crystal, which counts as a tie, and its volume is about 2% smaller.", "No lower state came from starting with parallel or opposed spins."]}, "run_times": {"relaxation_and_ground_state": ["The learned potential PET-MAD, first guess at the structure, which DFT may not use (9 atoms): 14 s on 4 vCPUs (Intel Xeon).", "r²SCAN single point, 16 runs (9 atoms): from 15 s (120 k-points, light settings) to 80 s (120 k-points, spin-polarised, light settings) on 4 vCPUs (Intel Xeon), summing to 10 min.", "r²SCAN single point, 8 runs: from 8 s (18 atoms, 60 k-points, spin-polarised, light settings) to 57 s (18 atoms, 96 k-points, spin-polarised, light settings) on 16 vCPUs, summing to 3.0 min.", "r²SCAN relaxation, 4 runs (9 atoms): from 4 s (72 k-points, 4 steps) to 29 s (180 k-points, 5 steps) on 16 vCPUs, summing to 49 s.", "r²SCAN single point with band energies (9 atoms, 192 k-points, bands at 252 k-points): 8 s on 16 vCPUs (AMD EPYC).", "r²SCAN single point with density of states (9 atoms, 100 k-points, 800-point k-mesh for the density of states): 10 s on 16 vCPUs (AMD EPYC).", "r²SCAN+SOC single point with density of states (9 atoms, 100 k-points, 800-point k-mesh for the density of states): 29 s on 16 vCPUs (AMD EPYC).", "Together these used 1.9 vCPU-hours."]}}